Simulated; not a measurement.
{"formula": "FeP4", "space_group": "P2_1/c", "property": "effective masses", "method": {"name": "r²SCAN without spin–orbit coupling or phonons, as the bare bands' conductivity masses, averaged over each edge's carriers at 300 K", "program": "The DFT code and BoltzTraP2 26.3.1", "known_error": "We have no test on the edges of a gap that may lie between d levels, whose masses depend strongly on the functional."}, "notes": ["A carrier's mass is the harmonic mean over directions.", "The distance to the next band is the least at one k-point, among the states within 0.1 eV of the edge.", "Coordinates of k are in the reciprocal axes of the conventional cell.", "The remaining notes are on the crystal's structure and ground state.", "A crystal with this formula and space group has been made, but this one began from another, predicted structure, and needn't have the same arrangement of atoms.", "r²SCAN puts the magnetic metals Cr, Fe and Co too low in energy beside many of their compounds, so one that has been made can seem unstable, most of all where that element is among its competing phases."], "caution": "Some of these results are doubtful; see the notes after them.", "structure": {"cell": {"a": 4.607, "b": 4.595, "c": 6.842, "beta": 99.53}, "sites": [["Fe", "2a", 0, 0, 0], ["P", "4e", 0.204, 0.1922, 0.7482], ["P", "4e", 0.3752, 0.6571, 0.0867]], "relaxed_in": "r²SCAN", "starting_structure": "a calculated one from the Alexandria database"}, "values": {"electron_mass_mₑ": 0.93, "electron_masses_by_direction_mₑ": {"along b": 0.46, "along a": 1.2, "normal to the ab plane": 4.0}, "electron_density_of_states_mass_mₑ": 1.4, "effective_density_of_conduction_states_at_300_K_per_cm3": 4.1e+19, "conduction_bottom_at": "zone-boundary point k = (0.5, 0, 0)", "distance_to_the_next_conduction_band_eV": 0.38, "hole_mass_mₑ": 0.79, "hole_masses_by_direction_mₑ": {"at 22° from [10−1]": 0.6, "along b": 0.8, "along [101]": 1.2}, "hole_density_of_states_mass_mₑ": 1.6, "effective_density_of_valence_states_at_300_K_per_cm3": 5e+19, "valence_top_at": "zone-boundary point k = (0.5, 0.5, 0)", "distance_to_the_next_valence_band_eV": 0.0}, "ground_state": {"method": "r²SCAN", "program": "dft", "energy_above_hull_meV_per_atom": 66, "magnetic_order": "none"}, "notes_on_the_results": {"notes": ["HSE06 puts the conduction bottom at Γ, so the electrons' masses may differ from these.", "The gap of these bands, 0.60 eV, is well under HSE06's with spin–orbit coupling, 1.39, but HSE06 can overstate the gaps of such compounds, so either may be the nearer.", "The remaining notes are on the crystal's structure and ground state.", "The crystal lies 66 meV per atom above another structure of this formula, a measured one (COD 1539808) in space group C2/c.", "At its size, the gap in r²SCAN is typically 20 to 40% too narrow, by our tests, and can be under half the real one."]}, "run_times": {"this_property": ["r²SCAN single point with band energies, 5 runs (10 atoms, 168 k-points): from 6 s (bands at 108 k-points) to 18 s (bands at 320 k-points) on 16 vCPUs, summing to 51 s.", "r²SCAN single point with band energies (10 atoms, 168 k-points, bands at 1 k-point): 8 s on 4 vCPUs (Intel Xeon).", "BoltzTraP2, band interpolation and Boltzmann transport (10 atoms, 4 bands, 630 irreducible k-points): 6 s on 4 vCPUs (AMD EPYC).", "Together these used 15 vCPU-minutes."]}}